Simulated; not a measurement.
{"formula": "SrMgRhGe2", "space_group": "I-4m2", "property": "relaxed structure and formation energy", "method": {"name": "r²SCAN", "program": "dft", "known_error": "On alloys and other crystals with few anions or none in our tests, it missed measured formation enthalpies by 0.05 eV per atom and volumes by 1.5% on average. Its competing phases and elements may have used any of our builds. Put on one zero, their energies agreed within 0.13 meV per atom in nine of ten, but about one magnetic run in fifty ended in another state."}, "notes": ["A learned potential took the relaxation's first steps, and DFT finished it. No distortion of lower symmetry was looked for, except any that an order of spins or orbitals brings, so the crystal may be unstable against one.", "The hull is built from a list of measured and predicted phases of these elements, in the same method. Most of those were relaxed by a learned potential and then loosely by DFT, which in a few left the potential's cell as it was.", "In our tests the cohesive energies of 22 transition metals missed by 0.4 eV per atom on average, and a compound carries its elements' errors in proportion.", "The states at the Fermi level are averaged over about 0.1 eV.", "The formation energy is relative to fcc Sr (ferromagnetic in r²SCAN, unlike the real metal; the moments lower that metal by about 8 meV per Sr atom), hcp Mg, fcc Rh and diamond Ge.", "Our list of phases has no other structure of this formula, so none was compared."], "structure": {"cell": {"a": 4.256, "c": 11.215}, "sites": [["Sr", "2a", 0, 0, 0], ["Mg", "2c", 0, 0.5, 0.25], ["Rh", "2d", 0, 0.5, 0.75], ["Ge", "4e", 0, 0, 0.3824]], "relaxed_in": "r²SCAN", "before_relaxation": {"source": "a calculated one from the Open Quantum Materials Database", "space_group": "I-4m2", "cell": {"a": 4.305, "c": 11.201}, "sites": [["Sr", "2a", 0, 0, 0], ["Mg", "2c", 0, 0.5, 0.25], ["Rh", "2d", 0, 0.5, 0.75], ["Ge", "4e", 0, 0, 0.3831]]}}, "values": {"formation_energy_eV_per_atom": -0.573, "energy_above_hull_meV_per_atom": 115, "cohesive_energy_eV_per_atom": 3.91, "band_gap_eV": 0.0, "states_at_fermi_level_per_eV_per_atom": 0.65, "unenhanced_sommerfeld_coefficient_mJ_per_K2_per_mol_of_atoms": 1.53, "density_g_per_cm3": 5.89, "volume_Å3_per_atom": 20.31, "magnetic_order": "none", "dimensions_of_bonding": 3, "is_polar": false, "nearest_neighbours_Å": {"Mg–Ge": 2.59, "Rh–Ge": 2.59, "Sr–Ge": 3.29}, "neighbours": {"Sr": "8 Ge at 3.29 Å, 4 Mg at 3.52 Å and 4 Rh at 3.52 Å", "Mg": "4 Ge at 2.59 Å, 4 Rh at 3.01 Å and 4 Sr at 3.52 Å", "Rh": "4 Ge at 2.59 Å, 4 Mg at 3.01 Å and 4 Sr at 3.52 Å", "Ge": "2 Mg at 2.59 Å, 2 Rh at 2.59 Å, 1 Ge at 2.64 Å and 4 Sr at 3.29 Å"}, "lowest_mixture_of_other_formulas": [{"formula": "SrMg2Ge2", "space_group": "I4/mmm", "share_of_atoms": 0.5, "formation_energy_eV_per_atom": -0.526, "structure_is_by_analogy": true}, {"formula": "SrRh2Ge2", "space_group": "I4/mmm", "share_of_atoms": 0.5, "formation_energy_eV_per_atom": -0.85, "structure_is_from": "the Materials Project"}], "energy_above_that_mixture_meV_per_atom": 115}, "notes_on_the_results": {"notes": ["No lower state came from starting with parallel or opposed spins."]}, "run_times": {"relaxation_and_ground_state": ["The learned potential PET-MAD, first guess at the structure, which DFT may not use (5 atoms): 12 s on 4 vCPUs (AMD EPYC).", "r²SCAN single point, 9 runs: from 8 s (5 atoms, 400 k-points, light settings) to 26 s (10 atoms, 200 k-points, spin-polarised, light settings) on 4 vCPUs (Intel Xeon), summing to 2.2 min.", "r²SCAN single point (10 atoms, 256 k-points, spin-polarised, light settings): 32 s on 16 vCPUs (Intel Xeon).", "r²SCAN relaxation (5 atoms, 400 k-points, 5 steps): 20 s on 4 vCPUs (Intel Xeon).", "r²SCAN single point with band energies (5 atoms, 512 k-points, bands at 187 k-points): 11 s on 4 vCPUs (AMD EPYC).", "Together these used 20 vCPU-minutes."]}}